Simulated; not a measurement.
{"material": "amorphous Ta₅₉Al₁₈Zr₁₈Ba₅ oxide", "nominal_atomic_percent": {"Al": 5.71, "Ba": 1.58, "O": 68.3, "Ta": 18.7, "Zr": 5.71}, "how_its_cells_were_made": "The learned potential PET-MAD-S 1.6 cooled 6 melts of about 98 atoms (starting temperature 4200 to 4400 K) at 92 to 97 K/ps, with its pressure corrected to DFT's, to 45% of their starting temperature, and then to 300 K in a few ps. VASP, in r²SCAN+rVV10 without spin, then relaxed each glass's atoms and volume at 0 K. Springs kept the hot anions from pairing. So fast a quench leaves more disorder than a real glass has, and the composition may really crystallise or unmix.", "cell": "Number 3 of 6. One cell's values scatter about the glass's.", "atoms_in_the_cell": {"Al": 6, "Ba": 2, "O": 66, "Ta": 18, "Zr": 5}, "structure": {"method": "A learned potential's quench, last relaxed in r²SCAN+rVV10 by our DFT code.", "cubic_cell_side_angstrom": 10.971, "positions_angstrom": {"Al": [[4.51, 2.59, 0.1], [0.8, 5.97, 0.22], [0.85, 7.47, 8.59], [9.06, 4.5, 7.37], [3.76, 5.19, 4.57], [3.17, 9.0, 10.01]], "Ba": [[8.31, 8.15, 8.36], [4.44, 5.39, 9.17]], "O": [[2.76, 9.09, 5.27], [9.16, 2.97, 8.38], [7.4, 10.38, 6.71], [1.07, 1.45, 9.1], [4.96, 3.87, 4.77], [10.94, 2.16, 6.03], [7.91, 9.87, 0.73], [1.88, 3.82, 8.53], [8.99, 6.82, 3.89], [6.31, 7.62, 1.96], [2.45, 1.84, 6.74], [0.53, 2.7, 3.4], [8.82, 7.19, 1.15], [8.36, 3.44, 6.04], [4.81, 8.69, 7.2], [4.35, 8.29, 0.11], [3.01, 8.1, 2.75], [10.31, 10.91, 10.81], [0.19, 6.33, 9.65], [3.26, 3.84, 0.09], [8.99, 6.23, 6.99], [4.92, 1.99, 1.64], [5.34, 10.23, 1.64], [2.58, 3.93, 5.45], [7.17, 4.46, 8.04], [1.63, 10.33, 7.84], [1.41, 1.67, 0.71], [7.43, 5.26, 2.54], [5.79, 3.15, 10.08], [4.78, 3.61, 7.23], [1.09, 7.36, 6.84], [8.94, 9.42, 3.15], [3.42, 1.73, 9.9], [7.02, 1.42, 8.4], [0.87, 10.81, 4.53], [0.66, 4.2, 0.46], [9.36, 8.69, 5.87], [2.33, 10.68, 2.42], [4.21, 1.23, 4.22], [6.86, 7.32, 10.4], [9.65, 0.24, 7.92], [2.64, 7.83, 8.75], [0.17, 6.31, 1.86], [5.4, 5.51, 0.68], [0.36, 9.13, 1.93], [10.73, 8.82, 8.88], [4.47, 0.82, 7.17], [2.8, 5.18, 3.02], [3.61, 6.35, 6.01], [6.29, 2.06, 5.82], [10.32, 0.66, 2.31], [3.96, 10.29, 9.1], [10.83, 4.67, 7.03], [6.41, 9.74, 9.65], [6.48, 10.69, 4.2], [0.2, 5.28, 4.52], [8.05, 4.58, 10.65], [6.78, 5.63, 5.41], [9.0, 0.66, 4.95], [1.78, 9.96, 10.59], [7.42, 1.17, 2.34], [8.36, 1.81, 10.88], [2.48, 6.43, 0.37], [0.4, 7.95, 4.09], [6.87, 8.23, 4.75], [4.92, 6.25, 3.64]], "Ta": [[10.75, 1.24, 4.31], [5.57, 0.66, 2.84], [1.0, 10.86, 1.14], [7.59, 2.97, 9.58], [2.85, 0.72, 8.35], [1.79, 9.17, 3.6], [1.23, 3.48, 6.72], [4.18, 2.29, 5.76], [6.44, 3.96, 6.25], [1.72, 3.02, 10.36], [6.21, 8.91, 0.43], [7.28, 5.91, 0.76], [0.03, 10.67, 8.99], [3.14, 7.98, 6.7], [6.78, 6.6, 3.81], [9.91, 7.8, 2.53], [8.08, 9.7, 4.87], [8.71, 0.49, 1.21]], "Zr": [[3.93, 6.62, 1.69], [10.38, 6.8, 5.65], [0.9, 4.62, 2.89], [8.37, 1.47, 6.85], [5.8, 10.47, 7.93]]}}, "density": {"method": "The volume that VASP's r²SCAN+rVV10 gave after the learned potential's quench.", "known_error": "It was 4% from the measured density (root mean square) in 45 oxide glasses and dense films.", "g_per_cm3": 6.55}, "thermal_conductivity": {"method": "Calculated by the harmonic theory of Allen and Feldman, in r²SCAN+rVV10 without spin, by our plane-wave PAW DFT code. That relaxed the cell's atoms again at its volume, to 0.003 eV/Å, and found its force constants by perturbation theory, at 500 eV and Γ. They were interpolated to 4×4×4 wavevectors, with the long-ranged forces of the Born charges. A mode's diffusivity sums its couplings to the others by the heat flux, and we gave that sum's delta function a Gaussian's standard deviation of 1.2 meV, which is four spacings of the lower half of the modes. The modes have Bose–Einstein statistics, and the structure is frozen at every temperature. Anharmonicity, the long free paths of sound waves, any electrons' heat and a film's interfaces are left out.", "known_error": "It usually reads low, and it failed its check on films. For about 55 bulk oxide glasses at room temperature, it gave a median 0.8 of the measured value, and 0.65 to 1.1 for eight in ten. About a quarter of those were measured as diffusivities, which we multiplied by our own heat capacities. For 19 oxide and nitride films the median was 0.8 too, but that range was 0.5 to 1.6, and it predicted the changes between one laboratory's films no better than assuming none. In–Zn and In–Ga–Zn oxides read 0.45 to 0.75, and no oxide of Hf or Zr could be checked. Other temperatures are nearly unchecked, and the cold values can be much lower still, as Si₃N₄'s was at 100 K.", "cautions": ["Some of these results are doubtful; see the notes after them."], "at_300_k_w_per_m_k": 0.709, "along_x_y_and_z_at_300_k_w_per_m_k": [0.681, 0.736, 0.71], "by_temperature_w_per_m_k": {"100 K": 0.361, "150 K": 0.491, "200 K": 0.586, "250 K": 0.657, "300 K": 0.709, "400 K": 0.778, "500 K": 0.818, "600 K": 0.843}, "notes_on_the_results": {"cautions": ["In this cell, some interpolated modes away from Γ are imaginary, and are left out."]}}, "dielectric_response": {"method": "Perturbation theory in r²SCAN+rVV10 by our DFT code, on a shifted 2×2×2 mesh, with the ions' part from the harmonic modes at Γ. One soft mode can dominate that part in a cell.", "known_error": "These weren't themselves checked against measurements. In 356 oxide cells both constants were a median 2% above those of a method in VASP, whose static constant erred by about 25% against measured oxides. That one was 1.6 to 1.8 times too high for five of nine films with much La or Zr, and only 0.4 to 0.6 of the four highest measured constants, those of Nb₂O₅, SrTa₂O₆, LaLuO₃ and a bismuth borate.", "electronic_dielectric_constant": 4.02, "static_dielectric_constant": 20.1, "mean_born_charges_e": {"Al": 3.09, "Ba": 2.92, "O": -2.39, "Ta": 5.93, "Zr": 5.37}}, "run_times": ["r²SCAN+rVV10 relaxation, perturbation theory with a field and Allen–Feldman sums in our DFT code (97 atoms): 495 s on 16 vCPUs (AMD EPYC)."]}